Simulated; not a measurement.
{"formula": "TlEuMo2O8", "space_group": "Pbcn", "property": "refractive index and optical absorption", "method": {"name": "r²SCAN by independent particles, moved to HSE06's gap, without excitons, local fields, phonons or spin–orbit coupling", "program": "dft", "known_error": "We have no test on magnets, and in our tests on 54 other crystals with direct gaps over 1.2 eV, it missed the refractive index measured below the gap by 3% on average."}, "notes": ["Spin–orbit coupling, which is left out, splits a partly filled f shell, and may change the gap and this spectrum markedly.", "The onsets share the error of HSE06's gap. We have no test on trivalent europium, whose empty 4f level may set the gap, and in our tests on three chalcogenides of divalent europium, whose gaps start from 4f levels, HSE06 was 1 to 1.5 eV narrower than the measured gap.", "Coordinates of k are in the reciprocal axes of the conventional cell.", "The remaining notes are on the crystal's structure and ground state.", "r²SCAN puts Eu's filled 4f levels too high, which narrows the gap of a compound of divalent Eu or closes it, and its volume can be 5% too small. It also binds trivalent Eu too weakly, by about 0.6 eV for each Eu atom beyond its usual error, in our test against measurement.", "Beside the open 4f shell of trivalent Ce, Eu or Yb, the gap in r²SCAN usually opens at the 4f levels, and was 4 to 8 times too narrow in our tests on five oxides.", "r²SCAN can choose the wrong magnetic order, or give one to a crystal that really has none."], "caution": "Some of these results are doubtful; see the notes after them.", "values": {"refractive_index_at_long_wavelengths": 1.99, "electronic_permittivity": 3.98, "refractive_index_at_589_nm": 2.06, "refractive_index_at_589_nm_by_polarisation": {"along a": 2.05, "along b": 2.06, "along c": 2.06}, "birefringence_at_long_wavelengths": 0.014, "birefringence_at_589_nm": 0.009, "abbe_number": null, "onset_of_direct_absorption_at_1_per_μm_eV": 2.71, "onset_above_band_gap_eV": 0.16, "onset_of_direct_absorption_at_10_per_μm_eV": 6.04, "direct_absorption_at_589_nm_per_μm": 0, "efficiency_of_an_ideal_solar_cell_0.5_μm_thick_by_direct_absorption_percent": 7.9}, "structure": {"cell": {"a": 5.148, "b": 18.705, "c": 8.063}, "sites": [["Tl", "4c", 0, 0.2308, 0.25], ["Eu", "4c", 0, 0.9926, 0.25], ["Mo", "8d", 0.0197, 0.4, 0.5195], ["O", "8d", 0.1077, 0.3146, 0.9736], ["O", "8d", 0.224, 0.4003, 0.3439], ["O", "8d", 0.2378, 0.4086, 0.6922], ["O", "8d", 0.2448, 0.4653, 0.005]], "relaxed_in": "r²SCAN", "starting_structure": "a calculated one from the Materials Project"}, "ground_state": {"method": "r²SCAN", "program": "dft", "energy_above_hull_meV_per_atom": 0, "magnetic_order": "ferromagnetic", "kind_of_order_is_decided_in_this_method": false}, "notes_on_the_results": {"notes": ["Every transition is moved up by 2.30 eV, which makes the least direct gap 2.69 eV, as in HSE06. The band gap in HSE06 is 2.55 eV, and without phonons nothing is absorbed between the two.", "The transition across r²SCAN's least direct gap, at a point near k = (0.1, 0, 0), is forbidden or nearly so: its Kane energy 2|p|²/m is under 0.01 eV. No transition at that point up to 3.0 eV higher has a mean Kane energy of 1 eV.", "The polarisations' onsets lie close together: their spread, from where one reaches 1 per μm to where all do, is 0.02 eV.", "Up to 10 eV, the mean ε₂, smoothed by 0.1 eV, has peaks of 0.66 at 2.9 eV and 5.6 at 7.3 eV.", "The mean index rises by 0.0806 from 656 to 486 nm, for an Abbe number of 13.1, which doesn't count, since the crystal absorbs at or near those wavelengths.", "Sunlight (AM1.5G) offers 5.6 mA/cm² above the band gap of 2.55 eV, of which a film 500 nm thick on a mirror, with no reflection at its front, absorbs 3.8 by direct transitions. With only the radiative loss of a perfect absorber with that gap, a film's efficiency would be 7.9%. That is as uncertain as the absorption near the edge.", "The shift exceeds the gap that it corrects, so the strength of the absorption near the edge is uncertain. Where that absorption is strong, the index is uncertain too, even at long wavelengths. In a magnet one shift for all transitions is crude, and those within an ion's own shell, which colour many such crystals, are missing. With Tl, spin–orbit coupling could lower the edge by anything from almost nothing to about 1.2 eV, and no value from this spectrum is corrected for that. If p, d or f levels of Tl form a band edge, spin–orbit coupling mixes them, which can brighten a weak or forbidden transition, though not one that parity forbids. r²SCAN misplaces the f levels of Eu, so the transitions from or to them are unreliable.", "The remaining notes are on the crystal's structure and ground state.", "Its Eu has a moment of about 6 μB, which marks it as trivalent, or nearly so. The real trivalent ion has no moment in its ground state, since its orbital moment, which is left out here, cancels its spin. r²SCAN also puts its one empty majority-spin 4f level at or just above the Fermi level, which closes any real gap or makes it far too narrow.", "The magnetic order is undecided, since the lowest states are too close to rank with confidence.", "The ground state's band edges weren't searched for again with spin–orbit coupling, so its gap with that may be too wide."]}, "run_times": {"this_property": ["HSE06 single point with band energies (48 atoms, 12 k-points, bands at 8 k-points, spin-polarised): 1.8 min on 32 vCPUs (AMD EPYC).", "r²SCAN single point with independent-particle optics (48 atoms, 64 k-points, 470 bands, k·p interpolation between the k-points, spin-polarised): 4.4 min on 16 vCPUs (AMD EPYC).", "r²SCAN single point with independent-particle optics (48 atoms, 64 k-points, 1 k-point for the optics, 144 empty bands, spin-polarised): 4.5 min on 16 vCPUs (AMD EPYC).", "Together these used 3.3 vCPU-hours."]}}